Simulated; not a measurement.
{"material": "amorphous Ge₃₈Sb₆Te₂₉Se₂₇", "nominal_atomic_percent": {"Ge": 38.0, "Sb": 6.0, "Se": 27.0, "Te": 29.0}, "how_its_cells_were_made": "A learned potential (a NEP) cooled 6 melts of about 100 atoms (starting temperature 1200 K) at 0.7 K/ps, under 0.3 GPa, and another, PET-MAD, annealed them. VASP, in r²SCAN+rVV10 without spin, then relaxed each glass's atoms and volume at 0 K. The melts were cooled under a load, which was chosen to bring six trial glasses near their measured densities. So fast a quench leaves more disorder than a real glass has, and the composition may really crystallise or unmix.", "cell": "Number 1 of 6. One cell's values scatter about the glass's.", "atoms_in_the_cell": {"Ge": 38, "Sb": 6, "Se": 27, "Te": 29}, "structure": {"method": "A learned potential's quench, last relaxed in r²SCAN+rVV10 by our DFT code.", "cubic_cell_side_angstrom": 14.48, "positions_angstrom": {"Ge": [[9.77, 5.42, 11.74], [9.02, 5.22, 0.7], [3.62, 6.65, 9.48], [3.74, 9.28, 5.47], [5.9, 9.87, 9.4], [13.48, 8.1, 6.49], [5.27, 11.91, 10.74], [5.16, 14.48, 7.79], [8.92, 1.36, 7.56], [3.72, 4.92, 3.52], [2.05, 8.4, 12.36], [8.55, 2.74, 0.26], [5.16, 3.87, 6.53], [9.72, 9.5, 12.58], [0.06, 10.06, 3.99], [5.08, 6.49, 11.48], [2.23, 4.05, 0.61], [2.31, 10.87, 12.72], [10.95, 2.2, 0.89], [12.34, 14.16, 7.78], [1.55, 1.58, 5.78], [11.17, 12.04, 10.48], [9.68, 5.5, 3.03], [6.34, 3.9, 14.06], [1.05, 1.14, 8.24], [6.63, 6.22, 5.56], [6.36, 11.45, 6.28], [9.37, 3.74, 6.73], [6.04, 12.01, 13.12], [13.21, 10.06, 13.39], [2.11, 14.39, 11.45], [10.38, 12.93, 14.22], [3.28, 12.93, 4.46], [6.74, 8.37, 11.23], [11.97, 1.21, 9.65], [12.83, 5.06, 0.21], [12.85, 11.69, 2.84], [10.92, 6.04, 8.39]], "Sb": [[0.06, 1.98, 12.98], [8.46, 8.43, 5.5], [6.82, 14.19, 0.5], [2.85, 13.82, 0.54], [9.83, 13.61, 3.83], [1.58, 5.64, 5.67]], "Se": [[0.35, 3.46, 4.92], [1.7, 7.98, 10.05], [9.92, 2.31, 9.72], [3.98, 11.32, 14.36], [4.0, 0.45, 12.97], [4.08, 11.36, 7.0], [8.6, 5.52, 8.24], [10.74, 6.45, 14.02], [11.9, 5.78, 10.55], [10.96, 11.31, 4.37], [6.35, 13.79, 9.9], [9.0, 7.74, 10.79], [9.03, 11.58, 11.4], [10.83, 12.38, 8.15], [3.77, 7.12, 13.38], [0.05, 6.35, 7.7], [4.56, 13.93, 2.39], [2.05, 5.99, 1.94], [0.09, 13.45, 8.25], [10.01, 7.78, 3.51], [6.93, 6.15, 0.15], [3.12, 0.98, 9.45], [12.06, 3.08, 13.27], [7.76, 10.53, 8.02], [2.8, 12.0, 10.63], [8.16, 4.41, 4.56], [5.31, 6.73, 3.53]], "Te": [[7.72, 1.71, 2.51], [12.48, 9.78, 10.89], [4.05, 1.75, 5.22], [6.44, 2.33, 8.37], [11.51, 10.23, 0.86], [0.03, 7.86, 13.88], [1.53, 4.32, 12.6], [11.73, 0.82, 5.56], [14.05, 2.84, 9.61], [8.41, 12.11, 1.54], [12.36, 14.03, 11.66], [7.11, 13.77, 5.44], [5.65, 3.98, 11.56], [0.77, 13.98, 4.38], [4.55, 3.07, 1.38], [0.26, 10.34, 6.61], [8.76, 0.72, 13.01], [0.71, 2.05, 1.31], [11.91, 4.04, 2.72], [13.91, 7.36, 4.01], [12.04, 14.35, 1.55], [5.29, 7.78, 7.86], [7.02, 9.51, 13.59], [2.53, 10.56, 3.16], [11.87, 4.46, 6.6], [0.29, 12.07, 13.84], [2.97, 4.42, 8.15], [11.19, 8.53, 7.62], [6.22, 9.84, 4.22]]}}, "density": {"method": "The volume that VASP's r²SCAN+rVV10 gave after the learned potential's quench.", "known_error": "It was about 4% under the measured density in 32 chalcogenide glasses and films.", "g_per_cm3": 5.1}, "thermal_conductivity": {"method": "Calculated by the harmonic theory of Allen and Feldman, in r²SCAN+rVV10 without spin, by our plane-wave PAW DFT code. That relaxed the cell's atoms again at its volume, to 0.003 eV/Å, and found its force constants by perturbation theory, at 300 eV and Γ. They were interpolated to 4×4×4 wavevectors, with the long-ranged forces of the Born charges. A mode's diffusivity sums its couplings to the others by the heat flux, and we gave that sum's delta function a Gaussian's standard deviation of 0.34 meV, which is four spacings of the lower half of the modes. The modes have Bose–Einstein statistics, and the structure is frozen at every temperature. Anharmonicity, the long free paths of sound waves, any electrons' heat and a film's interfaces are left out.", "known_error": "It usually reads low, and it failed its check on changes. For about 35 chalcogenide glasses and films at room temperature, it gave a median of about 0.75 of the measured value, and 0.6 to 1.15 for eight in ten. Most bulk selenides read about 0.7, as did Ge₂Sb₂Te₅, the best-measured film, while one laboratory's films and two Te-rich glasses mostly read high. It followed the changes among bulk Ge–Ga–Se glasses, but among like tellurides it did worse than assuming none. Other temperatures are unchecked, and many such glasses soften or crystallise below 600 K.", "at_300_k_w_per_m_k": 0.157, "along_x_y_and_z_at_300_k_w_per_m_k": [0.166, 0.159, 0.145], "by_temperature_w_per_m_k": {"100 K": 0.145, "150 K": 0.152, "200 K": 0.155, "250 K": 0.156, "300 K": 0.157, "400 K": 0.158, "500 K": 0.158, "600 K": 0.158}}, "dielectric_response": {"method": "Perturbation theory in r²SCAN+rVV10 by our DFT code, on one shifted k-point, with the ions' part from the harmonic modes at Γ. One soft mode can dominate that part in a cell.", "known_error": "These weren't checked against measurements, and defect levels in a quenched cell's gap can inflate them. In 99 chalcogenide cells the electronic constant was a median 6% above that of a method in VASP, and the static one 9%. In this cell, the program warned that the k-points may be too few for this response.", "electronic_dielectric_constant": 14.0, "static_dielectric_constant": 26.4, "mean_born_charges_e": {"Ge": 2.09, "Sb": 3.4, "Se": -1.96, "Te": -1.61}}, "run_times": ["r²SCAN+rVV10 relaxation, perturbation theory with a field and Allen–Feldman sums in our DFT code (100 atoms): 1,102 s on 16 vCPUs (AMD EPYC)."]}